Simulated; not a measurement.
{"formula": "SrCaIn2Br6", "space_group": "R3", "property": "spin–orbit splittings at the band edges", "method": {"name": "r²SCAN with spin–orbit coupling", "program": "dft", "known_error": "In our tests on 11 semiconductors with no atom heavier than tellurium, r²SCAN's split-off energies were typically 5% under the measured ones (in Carrier and Wei, arXiv:cond-mat/0403409), while its gaps are usually too narrow, and its spin splittings have had only one test against measurement (Sakano et al., arXiv:1205.3005)."}, "notes": ["The bands, and so the gap, were made self-consistent with spin–orbit coupling, with no atom moved.", "Coordinates of k are in the reciprocal axes of the conventional cell.", "The remaining notes are on the crystal's structure and ground state.", "The gap of a halide in r²SCAN+rVV10 is typically 25 to 35% too narrow, by our tests."], "structure": {"cell": {"a": 8.011, "c": 19.342}, "sites": [["Sr", "3a", 0, 0, 0], ["Ca", "3a", 0, 0, 0.498], ["In", "3a", 0, 0, 0.28], ["In", "3a", 0, 0, 0.7812], ["Br", "9b", 0.0743, 0.3427, 0.5694], ["Br", "9b", 0.0798, 0.7153, 0.0708]], "relaxed_in": "r²SCAN+rVV10", "starting_structure": "a calculated one from the Alexandria database"}, "values": {"r²SCAN_gap_without_the_coupling_eV": 3.76, "r²SCAN_gap_with_the_coupling_eV": 3.72, "valence_top_at": "near k = (0, 0, 1)", "conduction_bottom_at": "near k = (0.08, 0.46, 1)", "valence_spin_splitting_meV": 6, "conduction_spin_splitting_meV": 31, "conduction_spin_splitting_coefficient_α_eV_Å": 0.25}, "ground_state": {"method": "r²SCAN+rVV10", "program": "dft", "energy_above_hull_meV_per_atom": 55, "magnetic_order": "none"}, "notes_on_the_results": {"notes": ["Without the coupling, neither edge is a threefold level that lies clear of the other bands, so no split-off energy is given.", "Spins at the valence edge: the band's two branches lie 6.4 meV apart. The edge lies 0.162 Å⁻¹ from the zone-boundary point k = (0, 0, 1.5), where time reversal makes them meet, and 33 meV higher than the band there. That is more than the splitting, so the edge has been moved by something else, and no linear coefficient describes it. Close to that point the band's branches part by 2αk, with α of 0.08 eV Å along [0 0 1] and 0.06 across it, which doesn't count as the edge's.", "Spins at the conduction edge: the band's two branches lie 31 meV apart. The edge lies 0.065 Å⁻¹ from the zone-boundary point k = (0, 0.5, 1), where time reversal makes them meet, and 8.5 meV lower than the band there. Near that point they part by 2αk, with a linear coefficient α of 0.25 eV Å roughly along [1 0 0], 0.07 along [1 3 1], and next to nothing at right angles to both. The spins keep mostly to one axis, roughly along [1 2 −1]. Their component along it makes up 93% of their squared length, with each direction of k weighted by its splitting squared. The points that are equivalent to it, or nearly, have other axes, and over them all the share is 64%. Rashba's pattern makes up 46% of the spins' squared length, with the same weights."]}, "run_times": {"this_property": ["r²SCAN single point, 2 runs (10 atoms): 9 s (3×3×3 k-mesh) and 18 s (5×5×5 k-mesh) on 4 vCPUs (Intel Xeon).", "r²SCAN single point with band energies, 2 runs (10 atoms, 3×3×3 k-mesh): 19 s (bands at 32 k-points) and 25 s (bands at 48 k-points) on 4 vCPUs (Intel Xeon).", "r²SCAN+SOC single point with band energies (10 atoms, 3×3×3 k-mesh, with a search for the band edges over many further k-points): 57 s on 16 vCPUs (Intel Xeon).", "Together these used 20 vCPU-minutes."]}}